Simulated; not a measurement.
{"formula": "LiNb3O8", "space_group": "Cmcm", "property": "point defect", "of": {"defect": "Mg on Li's site"}, "method": {"name": "HSE06 supercell at one k-point, with the atoms held where r²SCAN left them after a search in PBEsol, and corrected for its size", "program": "VASP 6.6.1, with our DFT code for the band gap and the permittivities, and pydefect 0.10.1 for the correction"}, "notes": ["Charges from +1 to −1 were calculated, in a supercell of 72 atoms whose images lie 9.6 Å apart. There, at one mean-value k-point, away from Γ, VASP relaxed ten defect structures with PBEsol, and then, with r²SCAN, the best at each charge that the defect held. A relaxation stops, often at its first step in the second functional, once it is predicted to gain under 4 meV more in the first or 8 meV in the second, and that gain is counted. One that runs out of steps may have up to 50 meV left. The size correction (after Kumagai and Oba) uses a static permittivity of 7 to 22 by axis.", "Only the nearest neighbours are listed, so longer bonds may be left out.", "A shallow level's depth isn't the hybrid's own, since the model takes its mass and permittivity from the study in r²SCAN. In such a compound of Nb, HSE06's gap may be too wide as well as too narrow, and the levels' depths err with it.", "The remaining notes are on the crystal's structure and ground state.", "In a wide-gap oxide of Ti, V, Nb, Ta, Mo or W, the gap in r²SCAN is typically 0 to 15% below the measured edge of absorption, by our tests."], "caution": "Some of these results are doubtful; see the notes after them.", "structure": {"cell": {"a": 3.804, "b": 20.675, "c": 8.832}, "sites": [["Li", "4c", 0, 0.0139, 0.25], ["Nb", "4c", 0, 0.2596, 0.25], ["Nb", "8f", 0, 0.1274, 0.5562], ["O", "4c", 0, 0.788, 0.25], ["O", "4c", 0, 0.9208, 0.25], ["O", "8f", 0, 0.0645, 0.0746], ["O", "8f", 0, 0.2039, 0.0919], ["O", "8f", 0, 0.3469, 0.0909]], "relaxed_in": "r²SCAN", "starting_structure": "a guess, made by putting other elements into another crystal's structure, and relaxing or resizing it with learned potentials"}, "values": {"host_band_gap_eV": 4.15, "stable_charges": [1, 0], "further_charges_may_be_stable": true, "transition_levels": [{"charges": "+1/0", "above_valence_band_eV": 4.08, "below_conduction_band_eV": 0.07, "kind": "shallow donor"}]}, "ground_state": {"method": "r²SCAN", "program": "our DFT code", "energy_above_hull_meV_per_atom": 36, "magnetic_order": "none"}, "notes_on_the_results": {"notes": ["VASP then ran HSE06 on two of the defect's structures and on the perfect cell, with the atoms held. Those are the states that were stable in r²SCAN or might become so, and the hybrid hasn't tested any other charge. The valence-band top is the perfect cell's highest level, moved by r²SCAN's step from its k-point to the true top, and the gap of 4.1 eV is HSE06's by our DFT code.", "As the Fermi level rises through the gap, the defect's charge goes from +1 to 0. (+1/0) is shallow: no deeper state of its electron was found, and a hydrogen-like model with a calculated band mass of 1 free-electron masses binds it by roughly 0.069 eV. No negative state was found to be stable in the gap (but no starting structure put a second electron into the first one's distortion).", "Counting from the valence-band top, the study from r²SCAN's energies, in the same gap, has (+1/0) at 4.00 eV. That study's energy at a charge of 0 isn't plain r²SCAN's, whose self-interaction tends to spread a carrier. The trapped electron's energy is taken from its orbital, as calculated in the same structure without that carrier. Not all of that study's levels are settled.", "At a charge of +1, it has 3 O at 1.87 Å, where Li had 3 O at 1.87 to 1.92 Å.", "At a charge of 0, HSE06 leaves a force of 1.4 eV/Å, net of any in the perfect cell, on an atom of a localised state that misses being stable by 0.06 eV, so that state might gain up to some tenths of an eV by relaxing.", "At a charge of −1 the extra electrons spread widely from each of the search's usual starting structures that settled in PBEsol, whose conduction band lies too low. So four distorted starting structures were relaxed again at a k-point where that band lies 0.33 eV higher. None gave a settled structure with those electrons localised in the gap. A DX centre isn't ruled out.", "The remaining notes are on the crystal's structure and ground state.", "The crystal lies 36 meV per atom above another structure of this formula, a measured one (COD 9015591) in space group P2_1/c."], "on_the_method": {"known_error": "Twenty donors' levels were 0.13 eV from measured ones on average, but the eight deeper than 0.1 eV were 0.3 off and the worst 1.2."}}, "run_times": {"this_property": ["Our DFT code, r²SCAN single point (24 atoms, 36 k-points): 11 s on 4 vCPUs (AMD EPYC).", "Our DFT code, HSE06 single point with band energies (24 atoms, 36 k-points, bands at 1 k-point): 84 s on 16 vCPUs (AMD EPYC).", "Our DFT code, r²SCAN single point with band energies (24 atoms, 80 k-points, bands at 4 k-points): 22 s on 4 vCPUs (AMD EPYC).", "Our DFT code, r²SCAN DFPT Γ-point phonons, permittivity and Born charges with their ground state (24 atoms, 36 k-points, further k-points of its own for the field's response): 49 s on 16 vCPUs (AMD EPYC).", "pydefect, finite-size charge corrections, 16 runs: 2 to 3 s each on 4 vCPUs, summing to 39 s.", "Its runs, timed or not, include those on the perfect crystal, and the semilocal search for the defect's structures."]}}